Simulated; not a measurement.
{"formula": "Na4Ca2TiP4", "space_group": "Cc", "property": "relaxed structure and formation energy", "method": {"name": "r²SCAN", "program": "dft", "known_error": "On compounds other than oxides and halides in our tests, it missed measured formation enthalpies by 0.06 eV per atom and volumes by 1.6% on average. Its competing phases and elements may have used any of our builds. Put on one zero, their energies agreed within 0.13 meV per atom in nine of ten, but about one magnetic run in fifty ended in another state."}, "notes": ["A learned potential took the relaxation's first steps, and DFT finished it. No distortion of lower symmetry was looked for, except any that an order of spins or orbitals brings, so the crystal may be unstable against one.", "The hull is built from a list of measured and predicted phases of these elements, in the same method. Most of those were relaxed by a learned potential and then loosely by DFT, which in a few left the potential's cell as it was.", "In our tests the cohesive energies of 22 transition metals missed by 0.4 eV per atom on average, and a compound carries its elements' errors in proportion.", "A label such as Na1 counts that element's sites, in the structure's order.", "Our list of phases has no other structure of this formula, so none was compared.", "The gap in r²SCAN is typically 20 to 30% too narrow, by our tests."], "values": {"formation_energy_eV_per_atom": -0.966, "energy_above_hull_meV_per_atom": 0, "cohesive_energy_eV_per_atom": 3.39, "band_gap_eV": 1.64, "gap_is_direct": false, "least_direct_gap_eV": 1.91, "density_g_per_cm3": 2.19, "volume_Å3_per_atom": 23.69, "magnetic_order": "none", "dimensions_of_bonding": 3, "is_polar": true, "nearest_neighbours_Å": {"Ti–P": 2.35, "Na–P": 2.8, "Ca–P": 2.91}, "neighbours": {"Na1 and Na3": "4 P at 2.80 to 3.13 Å [NaP₄, with angles of 79 to 141°]", "Na2": "6 P at 2.94 to 3.50 Å, 4 Na at 3.25 to 3.61 Å and 1 Ti at 3.26 Å [NaP₆ octahedron, uneven bonds, angles 69 to 102°; 1 more Ti at 3.57 Å]", "Na4": "4 P (2 at 2.89, 1 at 2.91 and 1 at 3.18 Å) [NaP₄, with angles of 80 to 136°]", "Ca1": "6 P at 2.91 to 3.40 Å, 1 Ti at 3.20 Å and 2 Na at 3.35 and 3.39 Å [CaP₆ octahedron, uneven bonds, angles 72 to 103°]", "Ca2": "5 P at 2.95 to 3.14 Å [CaP₅ square pyramid; 1 more P at 3.66 Å]", "Ti": "4 P (1 at 2.35, 1 at 2.37 and 2 at 2.39 Å) [TiP₄ tetrahedron]", "P1": "1 Ti at 2.37 Å, 4 Na (3 at 2.88 to 2.92 and 1 at 3.38 Å) and 3 Ca (1 at 2.91, 1 at 2.96 and 1 at 3.20 Å)", "P2": "1 Ti at 2.39 Å, 4 Na at 2.84 to 3.05 Å and 3 Ca (1 at 2.98, 1 at 3.11 and 1 at 3.14 Å)", "P3": "1 Ti at 2.35 Å, 5 Na at 2.80 to 3.28 Å and 2 Ca at 2.98 and 3.10 Å", "P4": "1 Ti at 2.39 Å, 3 Ca (1 at 2.91, 1 at 2.95 and 1 at 3.40 Å) and 5 Na at 2.94 to 3.50 Å"}, "shortest_distances_of_other_pairs_Å": {"Ca–Ca": 3.67}, "lowest_mixture_of_other_formulas": [{"formula": "Na8TiP4", "space_group": "Fd-3m", "share_of_atoms": 0.394, "formation_energy_eV_per_atom": -0.648, "structure_is_by_analogy": true}, {"formula": "NaCaP", "space_group": "F-43m", "share_of_atoms": 0.364, "formation_energy_eV_per_atom": -0.996, "structure_is_by_analogy": true}, {"formula": "CaP", "space_group": "P-62m", "share_of_atoms": 0.121, "formation_energy_eV_per_atom": -1.283, "structure_is_from": "the Materials Project"}, {"formula": "TiP", "space_group": "P6_3/mmc", "share_of_atoms": 0.121, "formation_energy_eV_per_atom": -1.314, "structure_is_from": "the Materials Project"}], "energy_above_that_mixture_meV_per_atom": -33}, "structure": {"cell": {"a": 9.185, "b": 15.921, "c": 7.131, "beta": 91.99}, "sites": [["Na", "4a", 0, 0.0705, 0], ["Na", "4a", 0.0916, 0.2324, 0.6922], ["Na", "4a", 0.0933, 0.4271, 0.5472], ["Na", "4a", 0.3002, 0.3595, 0.0231], ["Ca", "4a", 0.291, 0.0277, 0.6908], ["Ca", "4a", 0.4996, 0.2354, 0.6995], ["Ti", "4a", 0.2988, 0.1667, 0.3041], ["P", "4a", 0.0026, 0.4071, 0.933], ["P", "4a", 0.0849, 0.094, 0.3955], ["P", "4a", 0.2913, 0.306, 0.4122], ["P", "4a", 0.3009, 0.161, 0.9698]], "relaxed_in": "r²SCAN", "before_relaxation": {"source": "a guess, made by putting other elements into another crystal's structure, and relaxing or resizing it with learned potentials", "space_group": "Cc", "cell": {"a": 9.185, "b": 15.952, "c": 7.135, "beta": 91.69}, "sites": [["Na", "4a", 0, 0.0709, 0], ["Na", "4a", 0.0921, 0.2315, 0.6903], ["Na", "4a", 0.0922, 0.4268, 0.5436], ["Na", "4a", 0.2996, 0.3596, 0.0217], ["Ca", "4a", 0.2908, 0.0271, 0.6869], ["Ca", "4a", 0.4994, 0.2353, 0.6968], ["Ti", "4a", 0.2985, 0.1665, 0.2997], ["P", "4a", 0.0021, 0.4067, 0.9312], ["P", "4a", 0.0846, 0.0943, 0.3944], ["P", "4a", 0.2913, 0.3055, 0.4099], ["P", "4a", 0.3013, 0.16, 0.9657]]}}, "notes_on_the_results": {"notes": ["Through its 4 to 6 P, each Na shares faces with 0 to 2 Na, 0 to 1 Ca and 0 to 1 Ti, edges with 0 to 2 Na, 2 to 4 Ca and 1 Ti, and corners with 9 to 12 Na (Na–P–Na 84 to 149°), 4 to 7 Ca and 1 to 2 Ti. Through its 6 P, Ca1 shares faces with 2 Na, 2 Ca and 1 Ti, edges with 4 Na, 1 Ca and 1 Ti, and corners with 12 Na, 4 Ca (Ca–P–Ca 118 to 142°) and 1 Ti. Through its 5 P, Ca2 shares a face with 1 Na, edges with 6 Na, 1 Ca and 2 Ti, and corners with 8 Na, 6 Ca (Ca–P–Ca 118 to 142°) and 1 Ti. Through its 4 P, Ti shares faces with 1 Na and 1 Ca, edges with 4 Na and 3 Ca, and corners with 7 Na and 2 Ca.", "The formation energy is relative to bcc Na, fcc Ca, ω-Ti (lower in r²SCAN than its usual form) and black P (measured enthalpies usually start from red P or else from white P, which lies higher).", "The relaxed crystal is itself among the listed phases, one built by analogy with a form of Na₄Sr₂TiP₄.", "No moments survive from a start with parallel spins.", "The band gap is indirect, from a point near k = (0.17, 0.94, 0.33) to Γ. The least direct gap lies at a point near k = (0, 0.19, 0). Here k is in the reciprocal axes of the conventional cell."]}, "run_times": {"relaxation_and_ground_state": ["The learned potential PET-MAD, first guess at the structure, which DFT may not use (22 atoms): 11 s on 4 vCPUs (AMD EPYC).", "r²SCAN single point, 2 runs (22 atoms): 10 s (80 k-points) and 18 s (24 k-points, spin-polarised) on 16 vCPUs.", "r²SCAN relaxation (22 atoms, 24 k-points, 5 steps): 9 s on 16 vCPUs (AMD EPYC).", "r²SCAN single point with band energies, 3 runs (22 atoms, 24 k-points): from 9 s (bands at 21 k-points) to 40 s (bands at 67 k-points) on 16 vCPUs, summing to 62 s.", "Together these used 27 vCPU-minutes."]}}